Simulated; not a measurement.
{"formula": "ZrSe3", "space_group": "P2_1/m", "property": "an insulator's gap by self-consistent GW, with excitons in the screening", "method": {"name": "QSGW with the vertex, starting from the crystal as relaxed in r²SCAN+rVV10", "program": "VASP 6.6.1; our DFT code", "as_run": ["QSGW with the vertex, by VASP on top of our DFT code's G₀W₀, on the structure that r²SCAN+rVV10 relaxed in our DFT code, without spin–orbit coupling or phonons. Starting from HSE06, the levels and orbitals are iterated in both G and the screening, first plainly and then with the attraction between electrons and holes in the screening."], "by_quantity": ["band gap, least direct gap: QSGW with the vertex"], "in_general": "Quasiparticle self-consistent GW, with a vertex that adds the attraction between electrons and holes to its screening, and so removes most of plain QSGW's excess. A like method missed measured gaps by 0.3 eV on average over 101 crystals (Großmann and colleagues, 2025). Spin–orbit coupling and phonons, which both narrow gaps, are left out. Our DFT code calculates the first step and VASP the further cycles. Our own scripts extrapolate the first step in plane waves and k-points, add the cycles' change, corrected for their coarse mesh, and interpolate onto denser bands."}, "notes": ["QSGW with the vertex, by VASP on top of our DFT code's G₀W₀, on the structure that r²SCAN+rVV10 relaxed in our DFT code, without spin–orbit coupling or phonons. Starting from HSE06, the levels and orbitals are iterated in both G and the screening, first plainly and then with the attraction between electrons and holes in the screening.", "The attraction between electrons and holes makes the electrons screen more strongly, and that is what narrows the gap."], "structure": {"cell": {"a": 5.438, "b": 3.762, "c": 9.494, "beta": 97.56}, "sites": [["Zr", "2e", 0.2144, 0.25, 0.3435], ["Se", "2e", 0.0445, 0.25, 0.8267], ["Se", "2e", 0.6141, 0.25, 0.8326], ["Se", "2e", 0.737, 0.25, 0.4456]], "relaxed_in": "r²SCAN+rVV10", "starting_structure": "a measured one from the Crystallography Open Database"}, "values": {"band_gap_by_QSGW_with_the_vertex_in_eV": 1.37, "least_direct_gap_by_QSGW_with_the_vertex_in_eV": 1.59}, "notes_on_the_results": {"notes": ["Band gap by QSGW with the vertex: 1.37 eV, indirect, from Γ to the zone-boundary point k = (0.5, 0, 0). The least direct gap is 1.59 eV, at the zone-boundary point k = (0, 0, 0.5). Here k is in the reciprocal axes of the conventional cell.", "Between the two edge states HSE06 gives a gap of 1.04 eV, one step of GW from it gives 1.41, QSGW gives 1.53 and QSGW with the vertex gives 1.37."], "on_the_method": {"caveats": ["The vertex's step is from 12 k-points, with 22 filled bands and 37 empty ones. The numerical error is about ±0.21 eV, its largest part from the wide broadening with which the cycles were run."], "uncertainty_of_the_calculation": {"band gap": "0.21 eV"}}}, "run_times": {"this_calculation": ["Our DFT code, G₀W₀@HSE06 quasiparticle energies with their ground state (8 atoms, 40 k-points, 497 bands, 100 eV screening cutoff): 12 min on 16 vCPUs (Intel Xeon).", "Our DFT code, G₀W₀@HSE06 quasiparticle energies with their ground state (8 atoms, 72 k-points, 497 bands, 100 eV screening cutoff): 46 min on 60 vCPUs (AMD EPYC).", "Our DFT code, G₀W₀@r²SCAN quasiparticle energies with their ground state, 3 runs (8 atoms, 4 k-points): from 29 s (497 bands, 100 eV screening cutoff) to 3.9 min (987 bands, 165 eV screening cutoff) on 4 vCPUs (AMD EPYC), summing to 5.2 min.", "Our DFT code, G₀W₀@r²SCAN quasiparticle energies with their ground state (8 atoms, 4 k-points, 1,893 bands, 260 eV screening cutoff): 8.2 min on 16 vCPUs (Intel Xeon).", "Our DFT code, r²SCAN+rVV10 single point with band energies, 2 runs (8 atoms, 120 k-points): 11 s (bands at 3 k-points) and 16 s (bands at 35 k-points) on 4 vCPUs (AMD EPYC)."]}}